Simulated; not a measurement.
{"series": "Mo on Ga's site in GaN, at each charge, as a scatterer of heat", "what_changes": "the charge", "about": "These values are gathered from the members' own records, and the series may have further members that aren't given here. A pair of members is compared in the methods that have both. The methods disagree on it if two put it in opposite orders, each by more than any stated margin, and it's otherwise too close to tell if one is within that margin. Signs are counted likewise. A percentage is null where the mean size is within the margin. Agreement between methods doesn't show that they're right.", "quantities": [{"quantity": "the thermal resistivity that 1e20 defects per cm³ add at 300 K, in m K/kW", "methods_and_checks": ["Each value is from VASP's force constants in that method, our T-matrix for one defect, and phono3py's Boltzmann equation, with our own sum over the three lowest branches. HSE06 and PBEsol take part of their force constants from r²SCAN, so the three aren't independent. Scattering by free carriers is left out, and for dopants that give them the measured added resistivity is typically four times r²SCAN's. For other impurities r²SCAN's is typically off by a factor of 1.6, either way. Both missed our pass mark of 1.5. Defects nearly always lower the conductivity, so the tally of signs says little here."], "members": [{"member": "a charge of +3", "r²SCAN": 4.08, "HSE06": 4.07, "PBEsol": 4.3}, {"member": "a charge of +1", "r²SCAN": 2.97, "HSE06": 2.87, "PBEsol": 3.36}], "agreement": {"all methods": {"on_each_member's_sign": {"agree": 2, "disagree": 0}, "on_each_pair's_order": {"agree": 1, "disagree": 0}}, "HSE06 against r²SCAN": {"on_each_member's_sign": {"agree": 2, "disagree": 0}, "on_each_pair's_order": {"agree": 1, "disagree": 0}, "mean_difference": -0.055, "mean_absolute_difference_as_percent_of_the_mean_size": 1.6, "mean_absolute_difference_in_changes_between_members_as_percent_of_their_mean_size": 8.1}, "PBEsol against r²SCAN": {"on_each_member's_sign": {"agree": 2, "disagree": 0}, "on_each_pair's_order": {"agree": 1, "disagree": 0}, "mean_difference": 0.305, "mean_absolute_difference_as_percent_of_the_mean_size": 8.7, "mean_absolute_difference_in_changes_between_members_as_percent_of_their_mean_size": 15.3}}}, {"quantity": "the fall in the conductivity, as a mean over directions, at 300 K with 1e20 defects per cm³, in per cent", "methods_and_checks": ["Each value is from VASP's force constants in that method, our T-matrix for one defect, and phono3py's Boltzmann equation, with our own sum over the three lowest branches. HSE06 and PBEsol take part of their force constants from r²SCAN, so the three aren't independent. Scattering by free carriers is left out, and for dopants that give them the measured added resistivity is typically four times r²SCAN's. For other impurities r²SCAN's is typically off by a factor of 1.6, either way. Both missed our pass mark of 1.5. Defects nearly always lower the conductivity, so the tally of signs says little here."], "members": [{"member": "a charge of +3", "r²SCAN": 49.1, "HSE06": 48.8, "PBEsol": 48.7}, {"member": "a charge of +1", "r²SCAN": 41.2, "HSE06": 40.3, "PBEsol": 42.6}], "agreement": {"margin": 1.0, "all methods": {"on_each_member's_sign": {"agree": 2, "disagree": 0}, "on_each_pair's_order": {"agree": 1, "disagree": 0}}, "HSE06 against r²SCAN": {"on_each_member's_sign": {"agree": 2, "disagree": 0}, "on_each_pair's_order": {"agree": 1, "disagree": 0}, "mean_difference": -0.6, "mean_absolute_difference_as_percent_of_the_mean_size": 1.3, "mean_absolute_difference_in_changes_between_members_as_percent_of_their_mean_size": 7.6}, "PBEsol against r²SCAN": {"on_each_member's_sign": {"agree": 2, "disagree": 0}, "on_each_pair's_order": {"agree": 1, "disagree": 0}, "mean_difference": 0.5, "mean_absolute_difference_as_percent_of_the_mean_size": 2.0, "mean_absolute_difference_in_changes_between_members_as_percent_of_their_mean_size": 22.8}}}, {"quantity": "the guest's mean stiffness against being moved alone, as a change in per cent from that of the atom that it replaces", "methods_and_checks": ["Each value is from VASP's force constants in that method, our T-matrix for one defect, and phono3py's Boltzmann equation, with our own sum over the three lowest branches. HSE06 and PBEsol take part of their force constants from r²SCAN, so the three aren't independent. Scattering by free carriers is left out, and for dopants that give them the measured added resistivity is typically four times r²SCAN's. For other impurities r²SCAN's is typically off by a factor of 1.6, either way. Both missed our pass mark of 1.5."], "members": [{"member": "a charge of +3", "r²SCAN": 117.0, "HSE06": 129.0, "PBEsol": 122.0}, {"member": "a charge of +1", "r²SCAN": 16.0, "HSE06": 18.0, "PBEsol": 17.0}], "agreement": {"margin": 2.0, "all methods": {"on_each_member's_sign": {"agree": 2, "disagree": 0}, "on_each_pair's_order": {"agree": 1, "disagree": 0}}, "HSE06 against r²SCAN": {"on_each_member's_sign": {"agree": 2, "disagree": 0}, "on_each_pair's_order": {"agree": 1, "disagree": 0}, "mean_difference": 7.0, "mean_absolute_difference_as_percent_of_the_mean_size": 10.5, "mean_absolute_difference_in_changes_between_members_as_percent_of_their_mean_size": 9.9}, "PBEsol against r²SCAN": {"on_each_member's_sign": {"agree": 2, "disagree": 0}, "on_each_pair's_order": {"agree": 1, "disagree": 0}, "mean_difference": 3.0, "mean_absolute_difference_as_percent_of_the_mean_size": 4.5, "mean_absolute_difference_in_changes_between_members_as_percent_of_their_mean_size": 4.0}}}]}